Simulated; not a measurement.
{"formula": "Sc6Se5", "space_group": "C2/m", "property": "relaxed structure and formation energy", "method": {"name": "r²SCAN", "program": "dft", "known_error": "On compounds other than oxides and halides in our tests, it missed measured formation enthalpies by 0.06 eV per atom and volumes by 1.6% on average. Its competing phases and elements may have used any of our builds. Put on one zero, their energies agreed within 0.13 meV per atom in nine of ten, but about one magnetic run in fifty ended in another state."}, "notes": ["A learned potential took the relaxation's first steps, and DFT finished it. No distortion of lower symmetry was looked for, except any that an order of spins or orbitals brings, so the crystal may be unstable against one.", "The hull is built from a list of measured and predicted phases of these elements, in the same method. Most of those were relaxed by a learned potential and then loosely by DFT, which in a few left the potential's cell as it was.", "In our tests the cohesive energies of 22 transition metals missed by 0.4 eV per atom on average, and a compound carries its elements' errors in proportion.", "The states at the Fermi level are averaged over about 0.1 eV.", "A label such as Sc1 counts that element's sites, in the structure's order.", "The formation energy is relative to hcp Sc (ferromagnetic in r²SCAN, unlike the real metal; the moments lower that metal by about 40 meV per Sc atom) and trigonal Se.", "Our list of phases has no other structure of this formula, so none was compared."], "structure": {"cell": {"a": 6.592, "b": 11.411, "c": 6.601, "beta": 109.57}, "sites": [["Sc", "4i", 0.2505, 0, 0.7529], ["Sc", "8j", 0.2471, 0.3335, 0.7455], ["Se", "2a", 0, 0, 0], ["Se", "4g", 0, 0.3309, 0], ["Se", "4h", 0, 0.1654, 0.5]], "relaxed_in": "r²SCAN", "before_relaxation": {"source": "a calculated one from the Alexandria database", "space_group": "C2/m", "cell": {"a": 6.621, "b": 11.431, "c": 6.623, "beta": 109.53}, "sites": [["Sc", "4i", 0.2508, 0, 0.755], ["Sc", "8j", 0.2473, 0.3331, 0.7463], ["Se", "2a", 0, 0, 0], ["Se", "4g", 0, 0.3307, 0], ["Se", "4h", 0, 0.165, 0.5]]}}, "values": {"formation_energy_eV_per_atom": -1.611, "energy_above_hull_meV_per_atom": 58, "cohesive_energy_eV_per_atom": 4.96, "band_gap_eV": 0.0, "states_at_fermi_level_per_eV_per_atom": 0.56, "unenhanced_sommerfeld_coefficient_mJ_per_K2_per_mol_of_atoms": 1.33, "density_g_per_cm3": 4.72, "volume_Å3_per_atom": 21.27, "magnetic_order": "none", "dimensions_of_bonding": 3, "is_polar": false, "nearest_neighbours_Å": {"Sc–Se": 2.68}, "neighbours": {"Sc1": "5 Se (1 at 2.68, 2 at 2.69 and 2 at 2.70 Å) [ScSe₅ square pyramid]", "Sc2": "5 Se at 2.68 to 2.71 Å [ScSe₅ square pyramid]", "Se1": "6 Sc (2 at 2.68 and 4 at 2.71 Å)", "Se2": "6 Sc (2 at 2.69 and 4 at 2.70 Å)", "Se3": "6 Sc (2 at 2.68 and 4 at 2.69 Å)"}, "shortest_distances_of_other_pairs_Å": {"Sc–Sc": 3.75}, "lowest_mixture_of_other_formulas": [{"formula": "ScSe", "space_group": "P6_3/mmc", "share_of_atoms": 0.909, "formation_energy_eV_per_atom": -1.836, "structure_is_by_analogy": true}, {"formula": "Sc", "share_of_atoms": 0.091}], "energy_above_that_mixture_meV_per_atom": 58}, "notes_on_the_results": {"notes": ["Through its 5 Se, each Sc shares edges with 8 Sc, and corners with 9 Sc (Sc–Se–Sc 89 to 180°).", "The ScSe in the mixture lies 33 meV per atom below a measured form, which is in space group Fm-3m (COD 1537916).", "No lower state came from starting with parallel or opposed spins. The first, coarse run had moments, which died in the relaxation."]}, "run_times": {"relaxation_and_ground_state": ["The learned potential PET-MAD, first guess at the structure, which DFT may not use (11 atoms): 13 s on 4 vCPUs (AMD EPYC).", "r²SCAN single point, 3 runs (11 atoms): from 13 s (135 k-points, light settings) to 25 s (36 k-points, spin-polarised) on 4 vCPUs (AMD EPYC), summing to 54 s.", "r²SCAN single point, 9 runs: from 10 s (11 atoms, 135 k-points, spin-polarised, light settings) to 19 s (22 atoms, 80 k-points, spin-polarised, light settings) on 16 vCPUs (AMD EPYC), summing to 2.0 min.", "r²SCAN relaxation, 2 runs (11 atoms, 192 k-points, spin-polarised, 6 steps): 36 to 42 s each on 16 vCPUs (AMD EPYC).", "r²SCAN single point with band energies (11 atoms, 192 k-points, bands at 276 k-points): 19 s on 16 vCPUs (AMD EPYC).", "Together these used 62 vCPU-minutes."]}}